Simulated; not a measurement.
{"formula": "NbVCo2Ge2", "space_group": "Pm", "property": "relaxed structure and formation energy", "method": {"name": "r²SCAN", "program": "dft", "known_error": "On alloys and other crystals with few anions or none in our tests, it missed measured formation enthalpies by 0.05 eV per atom and volumes by 1.5% on average. Its competing phases and elements may have used any of our builds. Put on one zero, their energies agreed within 0.13 meV per atom in nine of ten, but about one magnetic run in fifty ended in another state."}, "notes": ["A learned potential took the relaxation's first steps, and DFT finished it. No distortion of lower symmetry was looked for, except any that an order of spins or orbitals brings, so the crystal may be unstable against one.", "The hull is built from a list of measured and predicted phases of these elements, in the same method. Most of those were relaxed by a learned potential and then loosely by DFT, which in a few left the potential's cell as it was.", "In our tests the cohesive energies of 22 transition metals missed by 0.4 eV per atom on average, and a compound carries its elements' errors in proportion.", "A label such as Nb1 counts that element's sites, in the structure's order.", "Our list of phases has no other structure of this formula, so none was compared.", "r²SCAN puts the magnetic metals Cr, Fe and Co too low in energy beside many of their compounds, so one that has been made can seem unstable, most of all where that element is among its competing phases. In our tests, the formation energies of CoSb, Co₂P, Zr₂Co, HfCo₂, FeGe, FeSi and Cr₃Si lay about 0.1 to 0.2 eV per atom above measured ones, but those of Pt's alloys with Cr or Fe (CrPt₃, FePt, FePt₃ and Fe₃Pt) lay about as far below.", "In an intermetallic compound, boride, carbide or silicide of a transition metal, the gap in r²SCAN can be too wide as well as too narrow."], "values": {"formation_energy_eV_per_atom": -0.428, "energy_above_hull_meV_per_atom": 15, "cohesive_energy_eV_per_atom": 5.15, "band_gap_eV": 0.94, "gap_is_direct": false, "least_direct_gap_eV": 1.03, "density_g_per_cm3": 7.8, "volume_Å3_per_atom": 14.44, "magnetic_order": "none", "dimensions_of_bonding": 3, "is_polar": true, "nearest_neighbours_Å": {"Co–Ge": 2.33, "V–Co": 2.35, "Nb–Co": 2.43}, "neighbours": {"Nb1, Nb2, Nb3 and Nb4": "4 Co at 2.43 to 2.46 Å and 6 Ge at 2.77 to 2.85 Å", "V1, V2, V3 and V4": "4 Co at 2.35 to 2.42 Å and 6 Ge at 2.71 to 2.83 Å", "Co1, Co6 and Co8": "1 V at 2.35 to 2.37 Å, 4 Ge at 2.41 to 2.51 Å and 3 Nb at 2.43 to 2.45 Å", "Co2, Co4 and Co5": "4 Ge at 2.38 to 2.47 Å, 2 V at 2.36 to 2.39 Å and 2 Nb at 2.43 to 2.46 Å", "Co3": "4 Ge (1 at 2.33, 1 at 2.39 and 2 at 2.41 Å), 3 V (1 at 2.38 and 2 at 2.41 Å) and 1 Nb at 2.46 Å", "Co7": "4 Ge (1 at 2.35, 1 at 2.37 and 2 at 2.38 Å) and 4 V (1 at 2.39, 2 at 2.41 and 1 at 2.42 Å)", "Ge1": "4 Co at 2.38 Å, 2 Nb at 2.77 and 2.78 Å and 4 V at 2.79 Å", "Ge2 and Ge7": "4 Co at 2.39 to 2.51 Å, 2 V at 2.76 to 2.83 Å and 4 Nb at 2.78 to 2.83 Å", "Ge3": "4 Co (2 at 2.38 and 2 at 2.40 Å), 5 V (1 at 2.72 and 4 at 2.79 Å) and 1 Nb at 2.83 Å", "Ge4 and Ge8": "4 Co at 2.33 to 2.45 Å, 3 V at 2.71 to 2.76 Å and 3 Nb at 2.81 to 2.83 Å", "Ge5": "4 Co (2 at 2.43 and 2 at 2.49 Å), 1 V at 2.77 Å and 5 Nb (4 at 2.79 and 1 at 2.85 Å)", "Ge6": "4 Co (1 at 2.37, 2 at 2.41 and 1 at 2.47 Å), 4 V (2 at 2.76, 1 at 2.77 and 1 at 2.78 Å) and 2 Nb at 2.82 Å"}, "shortest_distances_of_other_pairs_Å": {"Ge–Ge": 3.84, "Co–Co": 3.85, "Nb–V": 3.91, "V–V": 3.92, "Nb–Nb": 3.93}, "lowest_mixture_of_other_formulas": [{"formula": "NbCoGe", "space_group": "F-43m", "share_of_atoms": 0.5, "formation_energy_eV_per_atom": -0.512, "structure_is_by_analogy": true}, {"formula": "VCoGe", "space_group": "F-43m", "share_of_atoms": 0.5, "formation_energy_eV_per_atom": -0.375, "structure_is_from": "Alexandria"}], "energy_above_that_mixture_meV_per_atom": 15}, "structure": {"cell": {"a": 7.884, "b": 3.943, "c": 11.825, "beta": 109.45}, "sites": [["Nb", "1a", 0, 0, 0], ["Nb", "1a", 0.2496, 0, 0.4972], ["Nb", "1a", 0.5022, 0, 0.0009], ["Nb", "1b", 0.1238, 0.5, 0.747], ["V", "1a", 0.7498, 0, 0.4989], ["V", "1b", 0.3763, 0.5, 0.251], ["V", "1b", 0.6264, 0.5, 0.7488], ["V", "1b", 0.8759, 0.5, 0.2503], ["Co", "1a", 0.0541, 0, 0.6192], ["Co", "1a", 0.3168, 0, 0.1299], ["Co", "1a", 0.5677, 0, 0.6243], ["Co", "1a", 0.8153, 0, 0.131], ["Co", "1b", 0.1865, 0.5, 0.3692], ["Co", "1b", 0.4427, 0.5, 0.8715], ["Co", "1b", 0.6865, 0.5, 0.3745], ["Co", "1b", 0.9309, 0.5, 0.872], ["Ge", "1a", 0.1257, 0, 0.2491], ["Ge", "1a", 0.3805, 0, 0.7473], ["Ge", "1a", 0.6276, 0, 0.2546], ["Ge", "1a", 0.8692, 0, 0.7465], ["Ge", "1b", 0.2523, 0.5, 0.0024], ["Ge", "1b", 0.5058, 0.5, 0.4993], ["Ge", "1b", 0.7518, 0.5, 0.0024], ["Ge", "1b", 0.9924, 0.5, 0.4937]], "relaxed_in": "r²SCAN", "before_relaxation": {"source": "a calculated one from the Open Quantum Materials Database", "space_group": "Pm", "cell": {"a": 7.934, "b": 3.968, "c": 11.899, "beta": 109.46}, "sites": [["Nb", "1a", 0, 0, 0], ["Nb", "1a", 0.2499, 0, 0.4977], ["Nb", "1a", 0.5017, 0, 0.0007], ["Nb", "1b", 0.124, 0.5, 0.7475], ["V", "1a", 0.7496, 0, 0.4987], ["V", "1b", 0.3762, 0.5, 0.2508], ["V", "1b", 0.6258, 0.5, 0.7485], ["V", "1b", 0.8756, 0.5, 0.2502], ["Co", "1a", 0.0545, 0, 0.6197], ["Co", "1a", 0.3165, 0, 0.13], ["Co", "1a", 0.5675, 0, 0.6244], ["Co", "1a", 0.8151, 0, 0.1307], ["Co", "1b", 0.1863, 0.5, 0.3693], ["Co", "1b", 0.4423, 0.5, 0.8716], ["Co", "1b", 0.6865, 0.5, 0.3742], ["Co", "1b", 0.9307, 0.5, 0.8719], ["Ge", "1a", 0.1255, 0, 0.2493], ["Ge", "1a", 0.3802, 0, 0.7475], ["Ge", "1a", 0.6275, 0, 0.2542], ["Ge", "1a", 0.8691, 0, 0.7465], ["Ge", "1b", 0.252, 0.5, 0.0024], ["Ge", "1b", 0.5056, 0.5, 0.4991], ["Ge", "1b", 0.7514, 0.5, 0.0019], ["Ge", "1b", 0.9926, 0.5, 0.4942]]}}, "notes_on_the_results": {"notes": ["The formation energy is relative to bcc Nb, bcc V, ferromagnetic fcc Co (lower in r²SCAN than its usual form) and diamond Ge.", "No moments survive from a start with parallel spins.", "The band gap is indirect, from the zone-boundary point k = (0, 0.5, 0) to the zone-boundary point k = (0, 0.5, 0.5). At their nearest, the two edges' k-points lie 0.28 Å⁻¹ apart. The least direct gap lies at the zone-boundary point k = (0, 0.5, 0.5). Here k is in the reciprocal axes of the conventional cell."]}, "run_times": {"relaxation_and_ground_state": ["The learned potential PET-OMat, first guess at the structure, which DFT may not use (24 atoms): 11 s on 4 vCPUs (AMD EPYC).", "r²SCAN single point (24 atoms, 24 k-points, spin-polarised): 66 s on 4 vCPUs (AMD EPYC).", "r²SCAN single point (24 atoms, 120 k-points): 32 s on 16 vCPUs (AMD EPYC).", "r²SCAN relaxation (24 atoms, 24 k-points, 5 steps): 13 s on 16 vCPUs (AMD EPYC).", "r²SCAN single point with band energies, 2 runs (24 atoms, 24 k-points): 20 s (bands at 24 k-points) and 24 s (bands at 51 k-points) on 16 vCPUs (AMD EPYC).", "Together these used 29 vCPU-minutes."]}}